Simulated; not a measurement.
{"formula": "CsNdO2", "space_group": "P6_3/mmc", "property": "surface energy and band edges", "of": {"face": "(1 1 -2 0)", "termination": "CsNdO2, with CsNdO2 at 1.84 Å beneath it as cut"}, "method": {"name": "r²SCAN on a slab, with HSE06 for the band edges that are marked so", "program": "our DFT code", "known_error": "In our tests on ten faces, ionisation energies were on average 0.4 eV off in HSE06 and 0.8 in r²SCAN, and up to 1.1 and 1.7 too low (MgO), and seven faces' affinities 0.3 and 0.4 eV off on average, and up to 0.9 and 1.2; the surface energy is untested."}, "notes": ["The band edges are the crystal's own, and leave out the face's states in the gap.", "The cut breaks 9.1 Cs–O (3.11 Å) and 9.1 Nd–O (2.43 Å) bonds per nm², for the two new faces together.", "The band edges leave out the 4f levels of Nd, which may really lie in the gap and set the ionisation energy or the affinity.", "The slab is bare and stoichiometric. A learned potential (PET-OMat) chose its cut and starting positions, from which r²SCAN relaxed it, with its middle held. A reconstruction may have been missed.", "The remaining notes are on the crystal's structure and ground state.", "Nd is calculated as trivalent, with its 4f electrons held in the core, so their moment and levels are left out. Its PAW file is pslibrary's, regenerated with an added f projector that was set by agreement with VASP.", "The gap in r²SCAN is usually too narrow, but the 4f levels that are left out, above all Pr's and Tb's, can really lie inside a wide gap, and make the real one narrower still."], "caution": "Some of these results are doubtful; see the notes after them.", "values": {"surface_energy_J_per_m2": 0.74, "ionisation_energy_eV": 3.08, "electron_affinity_eV": -0.28, "ionisation_energy_hse06_eV": 3.65, "electron_affinity_hse06_eV": -0.6, "filled_surface_states_above_valence_top_eV": 0.29, "tensile_surface_stress_averaged_over_directions_N_per_m": 0.0, "outer_atoms_move_out_from_slab_middle_A": {"Cs": 0.81, "O": -0.18, "Nd": -0.27}}, "structure": {"cell": {"a": 3.684, "c": 13.791}, "sites": [["Cs", "2c", "1/3", "2/3", 0.25], ["Nd", "2a", 0, 0, 0], ["O", "4f", "1/3", "2/3", 0.5855]], "relaxed_in": "r²SCAN", "starting_structure": "a measured one from the Crystallography Open Database", "slab": {"atoms": 72, "thickness_A": 16.6, "surface_cell": {"a": 6.38, "b": 13.79, "gamma": 90.0}}}, "ground_state": {"method": "r²SCAN", "program": "our DFT code", "energy_above_hull_meV_per_atom": 0, "magnetic_order_without_4f_moments": "none"}, "notes_on_the_results": {"notes": ["Relaxing moves Cs atoms by up to 1.1 Å, so the values are of a face that has rearranged, and may no longer end as it was cut.", "The slab's lowest empty level lies 0.9 eV below the crystal's conduction band. It isn't counted as a state of the face, since it is bound by under 0.7 eV, if at all, and so probably spreads into the vacuum.", "The remaining notes are on the crystal's structure and ground state.", "Only estimates put some other structures of this formula higher, so one may still be lower. They rest partly on a stored DFT result in VASP's r²SCAN, shifted by a fit to the scale of our DFT code's r²SCAN, and partly on a structure that a learned potential relaxed, and DFT didn't."]}, "run_times": {"this_property": ["The learned potential PET-OMat, first guess at the structure, which DFT may not use (8 atoms): 7 s on 4 vCPUs (Intel Xeon).", "The learned potential PET-OMat, screening and relaxations of candidate slabs, 3 runs (at most 128 atoms): from 59 s (1 face) to 10 min (13 faces) on 16 vCPUs (AMD EPYC), summing to 13 min.", "Our DFT code, r²SCAN relaxation in a fixed cell (16 atoms, 15 k-points, cell with vacuum, 4 steps): 25 s on 4 vCPUs (Intel Xeon).", "Our DFT code, r²SCAN relaxation in a fixed cell, 5 runs (cell with vacuum): from 23 s (32 atoms, 10 k-points, 4 steps) to 63 s (48 atoms, 6 k-points, 7 steps) on 16 vCPUs (Intel Xeon), summing to 3.8 min.", "Our DFT code, r²SCAN single point, 7 runs: from 12 s (8 atoms, 96 k-points) to 76 s (32 atoms, 12 k-points, cell with vacuum) on 4 vCPUs (Intel Xeon), summing to 3.7 min.", "Our DFT code, r²SCAN single point, 4 runs (cell with vacuum): from 26 s (32 atoms, 24 k-points) to 45 s (72 atoms, 8 k-points) on 16 vCPUs (Intel Xeon), summing to 2.5 min.", "Our DFT code, r²SCAN single point with band energies, 3 runs (cell with vacuum): from 64 s (32 atoms, 24 k-points, bands at 26 k-points) to 85 s (48 atoms, 12 k-points, bands at 21 k-points) on 16 vCPUs (Intel Xeon), summing to 3.7 min.", "Our DFT code, r²SCAN single point with band energies, 2 runs (8 atoms, bands at 1 k-point): 4 s (50 k-points) and 5 s (72 k-points) on 4 vCPUs (Intel Xeon).", "Our DFT code, HSE06 single point with band energies (8 atoms, 50 k-points, bands at 3 k-points): 34 s on 16 vCPUs (Intel Xeon).", "Our DFT code, HSE06 single point, 2 runs (cell with vacuum): 2.5 min (16 atoms, 8 k-points) and 12 min (48 atoms, 2 k-points) on 16 vCPUs (Intel Xeon).", "Together these used 11 vCPU-hours.", "These runs were for 3 cuts of its faces together."]}}